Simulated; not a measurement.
{"property": "XPS core-level shifts at a defect", "host": "hexagonal La₂O₃", "formula": "La2O3", "space_group": "P-3m1", "defect": "Y on a site of La next to an interstitial H", "symbol": "Y_La–H_i(-1)", "charge": -1, "series": ["Core-level shifts of Y in hexagonal La₂O₃", "Core-level shifts of the host's atoms around a guest on a site of La next to an interstitial H in hexagonal La₂O₃"], "method": "Every value is calculated by DFT, and not measured, in the plane-wave PAW program VASP 6.6.1. The cell has 120 sites, on a lattice from r²SCAN in our DFT code, with one mean-value k-point, a cutoff of 410 eV and the PAW files H, La, O and Y_sv. The start is the lowest state of this charge in an earlier search of many sites, shapes and spins, in r²SCAN and HSE06. Its relaxation is in the meta-GGA r²SCAN, as a closed shell. That state's bonds, charges and core levels are used to choose at most three atoms, within 5.5 Å of the defect. On that structure, r²SCAN, the screened hybrid HSE06 and the GGA PBEsol give each one's binding energy as the difference of two total energies (ΔSCF), without and with a whole core hole. Its electron leaves the cell, the valence electrons relax, and the atoms and the other core electrons are held. The hole has no spin, and there is no spin–orbit coupling. Such an energy holds a constant of the PAW file, so only its shift is given, from a reference in the same supercell. Our own code aligns each cell with the perfect one by its far atoms' core levels, and takes out the potential of a charged defect's images, as Kumagai and Oba's point charges (Phys. Rev. B 89, 195205) in the crystal's calculated static permittivity. Bader charges are from critic2, with the smooth valence density summed in the whole density's basins, so they can differ from all-electron ones. The warm-ups start from neutral atoms' density, which in a charged cell draws a harmless warning from VASP's mixer (BRMIX).", "definitions": "A positive shift is to a higher binding energy. It's that between two peaks of one sample, with one Fermi level, in the limit of few defects. A defect that moves the Fermi level also moves all the peaks together, which isn't counted. A charged defect's own potential is counted, with no screening by free carriers or by a nearby defect of the other sign. The initial-state part is from the Kohn–Sham core level in the ground state, and the screening part is the rest, which is negative where the electrons screen the hole better than at the reference. The final state is the one that an SCF with a closed shell reached, and there are no satellites, widths or intensities. Few atoms lie beside a dilute defect, so a shift doesn't show that its peak could be seen. A small v is a vacancy.", "lab_check": "This method missed its lab check, whose mark was a mean miss of 25%. On 36 shifts of a host's atom with one or two known bonds changed, r²SCAN's mean miss was 0.63 eV, or 56% of the measured shifts' mean size (59% in HSE06 and 52% in PBEsol). Of the 34 that were measured at 0.3 eV or more, it gave 33 the right sign and 1 almost no shift, but it gave the smaller shift of Si–H in silicon the wrong sign. All are lines of O, C, Si, Ge or As, so no metal's line was checked, and none was measured at a lone defect in a bulk crystal. They are of the same bond at a surface, at an interface or in a film, where its strain, screening and charge differ. Our shift was too large in 13 of the 14 where our defect was charged (mostly O–H), and too small in 15 of the 22 where it was neutral. On 6 shifts between two forms of a guest, mostly in heavily doped or implanted samples, r²SCAN's mean miss was 2.55 eV (89%), with every sign right. Most of that miss is from two shifts in SiO₂ between forms of opposite charge, which it made about 2.5 times too large.", "known_error": "In our tests in r²SCAN, a cell about twice as large moved 35 shifts at 16 charged defects by a mean 0.02 eV (1.5% of their mean size) and at most 0.08, and 12 shifts at 6 neutral ones by a mean 0.04 eV (6%) and at most 0.15, at a deep defect in silicon. A cutoff of 600 eV with harder PAW files for the light elements moved 20 shifts by a mean 0.01 eV (0.7%). Like atoms' core levels in the perfect cells differ by up to 0.04 eV, and mostly by under 0.01, so a shift of under 0.1 eV means little. Searching 61 defects again, with three times the random moves, found a lower state at 7 of their 183 stable charges (4%).", "notes": ["A list of an atom's neighbours stops at twelve or fourteen, and may skip mere contacts, so more atoms can lie within its range of lengths.", "H has no core level."], "lines": [{"line": "Y 3d", "atom": "Y2", "which": "the defect's own Y", "neighbours_in_r²SCAN": "7 O at 2.20 to 2.85 Å", "Bader_charge_in_r²SCAN_e": 2.18, "against": "the line of Y_La(0) in the same crystal", "shift_eV": {"r²SCAN": -0.21, "HSE06": -0.22, "PBEsol": -0.2}, "agreement_between_methods": "The three methods agree on the sign. They span 0.02 eV, or 10% of their mean size.", "parts_in_r²SCAN_eV": {"initial_state": -0.22, "screening": 0.01}, "alignment_and_images_included_in_r²SCAN_eV": -0.08, "reference_sites_in_r²SCAN": [{"neighbours": "7 O at 2.25 to 2.69 Å", "Bader_charge_e": 2.19}]}, {"line": "O 1s", "atom": "O6", "which": "the O whose bonds the defect changes most, or one of several such, which is on or near a site of its own, 2.4 Å from the nearest part of the defect", "neighbours_in_r²SCAN": "1 Y at 2.35 Å and 3 La at 2.35 to 2.39 Å", "Bader_charge_in_r²SCAN_e": -1.38, "against": "the line of O on the same kind of site in the perfect crystal", "shift_eV": {"r²SCAN": -0.13, "HSE06": -0.15, "PBEsol": -0.13}, "shift_from_the_mean_line_of_all_its_sites_eV": {"r²SCAN": 0.0, "HSE06": -0.02, "PBEsol": 0.0}, "agreement_between_methods": "The three methods agree on the sign. They span 0.02 eV, or 15% of their mean size.", "parts_in_r²SCAN_eV": {"initial_state": -0.19, "screening": 0.06}, "alignment_and_images_included_in_r²SCAN_eV": -0.19, "reference_sites_in_r²SCAN": [{"share": 0.33, "neighbours": "6 La at 2.73 Å", "Bader_charge_e": -1.44, "shift_from_the_mean_eV": -0.26}, {"is_this_atom's": true, "share": 0.67, "neighbours": "4 La at 2.37 to 2.45 Å", "Bader_charge_e": -1.36, "shift_from_the_mean_eV": 0.13}]}], "structure_in_r²SCAN": {"shape": "One H lies between the sites, with 6 O at 2.55 to 2.61 Å and 6 La at 2.59 to 2.70 Å. One Y lies on a 7-fold site of La, with 7 O at 2.20 to 2.85 Å. Those two atoms are 4.78 Å apart.", "largest_force_eV_per_Å": 0.04, "triplet_above_the_closed_shell_at_this_structure_and_k_point_eV": 3.98, "nearest_and_most_shifted_atoms": {"columns": "atom, x, y and z (Å from the defect's middle), Bader charge (e), and initial-state shift (eV; La 3d, O 1s and Y 3d) from its own site in the perfect crystal, or for one of the defect's own atoms from its reference", "rows": ["H1 1.985 1.122 -0.713 -0.61 –", "Y2 -1.985 -1.122 0.714 +2.18 -0.22", "O3 -0.098 -0.105 0.198 -1.38 -0.16", "O4 -3.822 -0.017 0.120 -1.39 -0.10", "O5 -1.896 -3.291 0.152 -1.39 -0.12", "O6 -1.906 -1.103 -1.636 -1.38 -0.19", "O7 -0.043 2.328 -1.688 -1.36 -0.08", "O8 2.030 -1.238 -1.695 -1.36 -0.10", "O9 -3.747 -2.164 2.250 -1.45 -0.08", "O10 2.013 3.522 0.188 -1.36 -0.11", "O11 4.087 -0.047 0.181 -1.36 -0.10", "La12 0.118 2.198 0.730 +2.06 +0.02", "O13 4.090 2.342 -1.662 -1.36 -0.06", "La14 2.007 -1.053 0.734 +2.07 -0.02", "O15 -1.946 1.000 2.283 -1.45 -0.14", "La16 0.111 0.033 -2.244 +2.07 -0.01", "La17 -3.832 -0.003 3.786 +2.09 -0.21", "La18 -1.878 -3.361 3.793 +2.08 -0.18", "La19 -1.953 3.444 -2.316 +2.08 -0.17", "La20 2.031 -3.453 -2.319 +2.08 -0.22", "La21 2.030 5.745 0.807 +2.08 -0.24", "La22 6.017 -1.140 0.806 +2.08 -0.20"]}, "references": {"Y_La(0)": "One Y lies on a 7-fold site of La, with 7 O at 2.25 to 2.69 Å."}, "primitive_cell_Å": ["3.9352 0.0000 0.0000", "-1.9676 3.4080 0.0000", "0.0000 0.0000 6.1270"], "supercell_matrix": [[2, 4, 0], [2, -2, 0], [-1, -2, -2]], "nearest_image_Å": 13.6}, "run_times": ["r²SCAN relaxation in VASP, with core levels and a triplet's single point, 2 runs (120 to 121 atoms): 2,016 to 2,207 s each on 16 vCPUs (AMD EPYC, Intel Xeon).", "r²SCAN relaxation of the perfect cell in VASP, with core levels (120 atoms): 1,021 s on 16 vCPUs (AMD EPYC).", "r²SCAN single point in VASP, and its Bader charges in critic2, 3 runs (120 to 121 atoms): 481 to 1,936 s each on 16 vCPUs (AMD EPYC).", "r²SCAN single points without a core hole and with each, in VASP, from a semilocal warm-up, 3 runs (120 to 121 atoms): 2,306 to 2,994 s each on 16 vCPUs (AMD EPYC, Intel Xeon).", "HSE06 single point without a core hole, in VASP, from a semilocal warm-up, 3 runs (120 to 121 atoms): 1,456 to 1,659 s each on 16 vCPUs (AMD EPYC, Intel Xeon).", "HSE06 single point with a core hole, in VASP, from a semilocal warm-up, 5 runs (120 to 121 atoms): 1,027 to 1,683 s each on 16 vCPUs (AMD EPYC, Intel Xeon).", "PBEsol single points without a core hole and with each, in VASP, from a semilocal warm-up, 3 runs (120 to 121 atoms): 617 to 1,007 s each on 16 vCPUs (AMD EPYC, Intel Xeon).", "PBEsol single point without a core hole, in VASP, from a semilocal warm-up (120 atoms): 292 s on 16 vCPUs (AMD EPYC)."]}